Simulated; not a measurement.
{"formula": "Np2BrCl5", "space_group": "Pm", "property": "Mössbauer parameters", "of": {"nucleus": "237Np"}, "method": {"name": "r²SCAN", "program": "dft", "known_error": "In our tests its isomer shifts missed 6 measured ones by 6 mm/s on average, of a range of 92."}, "notes": ["The parameters are for atoms at rest. They are calculated with harder PAW data than usual. Velocities are for the γ ray of 59.54 keV. They are calculated without the U, on the structure and in the magnetic order that r²SCAN+U gave. The coupling is eQVzz, for the ground level's tabulated quadrupole moment Q of +3886 mb (Stone, IAEA, INDC(NDS)-0833, 2021). A site's number counts its element's sites in the structure's order.", "The isomer shift is against NpAl₂, from the density at the nucleus by a straight line that is fitted to the measured shifts of 6 sites. So few sites, of which only one is in a metal, make the known error itself unsure. The one of Np(VI) was missed by 16 mm/s when it was left out of the fit. We haven't compared this nucleus's calculated couplings with measured ones.", "Spin–orbit coupling is left out, which can move the gradients at and beside Np. In our tests it moved some heavy elements' by next to nothing, and Bi's in Bi₂Se₃ by over half.", "The gradients are those of the magnetic state, whose order, uneven filling of the orbitals or slight distortion can give a site a gradient or an asymmetry that the structure's symmetry forbids.", "The remaining notes are on the crystal's structure and ground state.", "The ground state's moments on neptunium are the spins alone, without the orbital moments that spin–orbit coupling brings. The real moments on neptunium, and their order, may be quite different, or they may vanish.", "With spin–orbit coupling a gap in r²SCAN+U is usually too narrow, so it needn't be nearer the real one than the gap without.", "r²SCAN+U can choose the wrong magnetic order, or give one to a crystal that really has none."], "caution": "The crystal's structure or ground state is in some doubt; see the notes after the results.", "values": {"sites": {"Np1": {"isomer_shift_mm_per_s": 35, "quadrupole_coupling_mm_per_s": null}, "Np2": {"isomer_shift_mm_per_s": 34, "quadrupole_coupling_mm_per_s": null}}, "mean_isomer_shift_mm_per_s": 34}, "structure": {"cell": {"a": 7.449, "b": 4.32, "c": 7.586, "beta": 118.64}, "sites": [["Np", "1a", 0, 0, 0], ["Np", "1b", 0.3364, 0.5, 0.6686], ["Br", "1a", 0.389, 0, 0.4125], ["Cl", "1a", 0.0613, 0, 0.6372], ["Cl", "1a", 0.5804, 0, 0.9404], ["Cl", "1b", 0.2729, 0.5, 0.0176], ["Cl", "1b", 0.7627, 0.5, 0.7358], ["Cl", "1b", 0.977, 0.5, 0.2502]], "relaxed_in": "r²SCAN+U (U = 1 eV on Np)", "starting_structure": "a calculated one from the Open Quantum Materials Database"}, "ground_state": {"method": "r²SCAN+U", "program": "dft", "energy_above_hull_meV_per_atom": 3, "magnetic_order": "ferromagnetic"}, "notes_on_the_results": {"notes": ["At Np1 the calculation gives a quadrupole coupling eQVzz of −21.10 mm/s, from Vzz = −10.8 along b and η = 0.54, with Vzz in 10²¹ V/m².", "At Np2 the calculation gives a quadrupole coupling eQVzz of +13.95 mm/s, from Vzz = +7.13 at 64° to its shortest bond (to Cl) and η = 0.82, with Vzz in 10²¹ V/m².", "No quadrupole coupling is given as a value, since the f shell may be partly filled, and this calculation can't be relied on for which of its orbitals are filled.", "No hyperfine field is given, since at Np it usually comes mostly from the 5f electrons' orbital moment, which needs spin–orbit coupling.", "The remaining notes are on the crystal's structure and ground state.", "An order of the f orbitals shifts atoms by up to 0.02 Å, which is averaged out in the structure that is given.", "The electrons with a U may settle in several states, and this is the lowest that a search found in this cell."]}, "run_times": {"this_property": ["r²SCAN single point (8 atoms, 48 k-points, spin-polarised): 77 s on 4 vCPUs (Intel Xeon).", "r²SCAN single point (8 atoms, 200 k-points, spin-polarised): 66 s on 16 vCPUs (Intel Xeon).", "r²SCAN single point with electric field gradients (8 atoms, 200 k-points, spin-polarised, 800 eV cutoff): 4.2 min on 16 vCPUs (Intel Xeon).", "Together these used 90 vCPU-minutes."]}}